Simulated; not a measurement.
{"formula": "MgCN2", "space_group": "R-3m", "property": "vacancy", "of": {"defect": "N vacancy", "charge": 0}, "method": {"name": "r²SCAN supercell, relaxed in a fixed cell", "program": "dft", "known_error": "In 25 pure metals the vacancy's energy was 0.3 eV from the measured one on average and up to 1.1 eV off, and five vacancies other than O's in compounds with a gap were 0.2 to 1.1 eV too low; no alloy or metallic compound was checked, and of magnetic compounds only two oxides, whose O vacancies were 0.3 and 0.9 eV too high."}, "notes": ["It is in a supercell of 100 atoms that repeats every 10.5 Å.", "In the compound the chemical potential of N is at most its element's, and wherever it is lower, the vacancy costs less by as much.", "Only the neutral defect was calculated, though in a crystal with a gap a charged one may cost less.", "The remaining notes are on the crystal's structure and ground state.", "The gap in r²SCAN is typically 20 to 30% too narrow, by our tests."], "caution": "The crystal's structure or ground state is in some doubt; see the notes after the results.", "structure": {"cell": {"a": 3.264, "c": 14.125}, "sites": [["Mg", "3a", 0, 0, 0], ["C", "3b", 0, 0, 0.5], ["N", "6c", 0, 0, 0.4134]], "relaxed_in": "r²SCAN", "starting_structure": "a calculated one from the Materials Project"}, "values": {"formation_energy_with_its_atom_put_in_its_element_eV": 4.26, "the_same_with_no_atom_moved_eV": 4.85, "element_as": "N₂ molecules", "change_of_net_moment_muB": 1.0}, "ground_state": {"method": "r²SCAN", "program": "dft", "energy_above_hull_meV_per_atom": 0, "magnetic_order": "none"}, "notes_on_the_results": {"notes": ["Relaxing moves the nearest atom, C, by 0.43 Å inwards. The distances that shorten by 0.4 Å or more, to under 3.6 Å, are 3 C–N from 3.96 to 3.51 Å.", "The crystal's gap in r²SCAN is 4.29 eV, and the vacancy leaves 1.0 electrons in it, about 3.7 eV above the valence band, and 1.0 empty states in it, about 3.7 eV above the valence band.", "A learned potential (PET-OMat) gave DFT its first guess, and found no other low minimum by pushing the atoms around this vacancy. From the undistorted crystal, DFT reached the same energy.", "The remaining notes are on the crystal's structure and ground state.", "Learned potentials relaxed some other structures of this formula and put them higher, and DFT didn't calculate them, so one may still be lower."]}, "run_times": {"this_property": ["The learned potential PET-OMat, relaxations of a supercell with a vacancy (99 atoms, 1 defect position): 79 s on 16 vCPUs (Intel Xeon).", "r²SCAN relaxation in a fixed cell, 5 runs (2×2×2 k-mesh): from 2.5 min (100 atoms, 4 steps) to 7.1 min (99 atoms, 11 steps) on 16 vCPUs, summing to 24 min.", "r²SCAN single point, 6 runs (99 atoms, spin-polarised): from 58 s (2×2×2 k-mesh) to 3.1 min (3×3×3 k-mesh) on 16 vCPUs, summing to 9.0 min.", "r²SCAN single point, 2 runs (4 atoms): 2 s (200 k-points) and 2 s (675 k-points) on 4 vCPUs (Intel Xeon).", "Together these used 9.0 vCPU-hours.", "Its runs, timed or not, include those on the perfect crystal, but not any shared ones behind its element's energy."]}}